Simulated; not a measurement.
{"series": "Knocking Cl, kicked with any ligands of its own, off hydroxylated monoclinic HfO₂(-111), with 2.3 terminal OH and 2.3 bridging OH per nm², along the normal, after a modification (added HCl)", "what_changes": "the coverage, and with it the site", "about": "These values are gathered from the members' own records, and the series may have further members that aren't given here. A pair of members is compared in the methods that have both. The methods disagree on it if two put it in opposite orders, each by more than any stated margin, and it's otherwise too close to tell if one is within that margin. Signs are counted likewise. A percentage is null where the mean size is within the margin. Agreement between methods doesn't show that they're right.", "quantities": [{"quantity": "the least kick that takes it off, in eV", "methods_and_checks": ["Molecular dynamics in r²SCAN in VASP, on few k-points, with each threshold found to within 3%. Where surfaces are compared, each has one site, chosen for its few bonds to the host, and beside a foreign atom if any is. It needn't be the easiest site. A group's atoms all get the same velocity, and the threshold for a recoil of just one of them could be quite different. A sample was searched again in other functionals. Three thresholds in r²SCAN were checked against electron-beam damage. A threshold's largest part is the energy to free an atom, which was checked by 24 elements' cohesive energies, without zero-point or spin–orbit terms. In r²SCAN those are a mean of 0.36 eV (6%) off, and the differences between elements 0.51 eV (25%), of which 94% have the right sign. The three thresholds meet the marks that were set beforehand, and those differences miss theirs, of 20%. Neither check has a surface of this sort, so it's unchecked."], "members": [{"member": "1 in the cell, or 0.8 per nm²: Cl from atom 126, with 1 bond to Hf", "note": "Its own record lists doubts.", "r²SCAN": 6.03}, {"member": "8 in the cell, or 6.1 per nm²: HCl from atom 122, with 0 bonds to the rest", "r²SCAN": 0.332}]}, {"quantity": "the frozen removal energy, in eV", "methods_and_checks": ["In VASP, on few k-points. The energy to take the kicked atoms far away with every atom frozen, theirs and the slab's, as single points on the r²SCAN structure. The slab and the free atoms are each neutral, and each the lowest that a few starting spins led to. The other methods start from r²SCAN's electronic states, and only rVV10 has long-range dispersion. Nothing relaxes, so it's more than a desorption energy. It can't be measured."], "members": [{"member": "1 in the cell, or 0.8 per nm²: Cl from atom 126, with 1 bond to Hf", "note": "Its own record lists doubts.", "r²SCAN": 5.5, "r²SCAN+rVV10": 5.6, "PBEsol": 5.61, "RPBE": 5.08, "HSE06": 5.42}, {"member": "8 in the cell, or 6.1 per nm²: HCl from atom 122, with 0 bonds to the rest", "r²SCAN": 0.38, "r²SCAN+rVV10": 0.52, "PBEsol": 0.4, "RPBE": 0.1, "HSE06": 0.27}], "agreement": {"margin": 0.1, "all methods": {"on_each_member's_sign": {"agree": 1, "disagree": 0, "too_close_to_tell": 1}, "on_each_pair's_order": {"agree": 1, "disagree": 0}}, "r²SCAN+rVV10 against r²SCAN": {"on_each_member's_sign": {"agree": 2, "disagree": 0}, "on_each_pair's_order": {"agree": 1, "disagree": 0}, "mean_difference": 0.12, "mean_absolute_difference_as_percent_of_the_mean_size": 4.1, "mean_absolute_difference_in_changes_between_members_as_percent_of_their_mean_size": 0.8}, "PBEsol against r²SCAN": {"on_each_member's_sign": {"agree": 2, "disagree": 0}, "on_each_pair's_order": {"agree": 1, "disagree": 0}, "mean_difference": 0.065, "mean_absolute_difference_as_percent_of_the_mean_size": 2.2, "mean_absolute_difference_in_changes_between_members_as_percent_of_their_mean_size": 1.8}, "RPBE against r²SCAN": {"on_each_member's_sign": {"agree": 1, "disagree": 0, "too_close_to_tell": 1}, "on_each_pair's_order": {"agree": 1, "disagree": 0}, "mean_difference": -0.35, "mean_absolute_difference_as_percent_of_the_mean_size": 11.9, "mean_absolute_difference_in_changes_between_members_as_percent_of_their_mean_size": 2.7}, "HSE06 against r²SCAN": {"on_each_member's_sign": {"agree": 2, "disagree": 0}, "on_each_pair's_order": {"agree": 1, "disagree": 0}, "mean_difference": -0.095, "mean_absolute_difference_as_percent_of_the_mean_size": 3.2, "mean_absolute_difference_in_changes_between_members_as_percent_of_their_mean_size": 0.6}}}]}